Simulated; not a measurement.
{"formula": "TiSn7O16", "space_group": "Immm", "property": "point defect", "of": {"defect": "Nb on Ti's site"}, "method": {"name": "HSE06 supercell at one k-point, with the atoms held where r²SCAN left them after a search in PBEsol, and corrected for its size", "program": "VASP 6.6.1, with our DFT code for the band gap and the permittivities, and pydefect 0.10.1 for the correction", "known_error": "Twenty donors' levels were 0.13 eV from measured ones on average, but the eight deeper than 0.1 eV were 0.3 off and the worst 1.2."}, "notes": ["Charges from +1 to −1 were calculated, in a supercell of 96 atoms whose images lie 9.5 Å apart. There, at one mean-value k-point, away from Γ, VASP relaxed eight defect structures with PBEsol, and then, with r²SCAN, the best at each charge that the defect held. A relaxation stops, often at its first step in the second functional, once it is predicted to gain under 4 meV more in the first or 8 meV in the second, and that gain is counted. One that runs out of steps may have up to 50 meV left. The size correction (after Kumagai and Oba) uses a static permittivity of 13.3 to 18.1 by axis.", "Only the nearest neighbours are listed, so longer bonds may be left out.", "In such a compound of Ti, HSE06's gap may be too wide as well as too narrow, and the levels' depths err with it.", "The remaining notes are on the crystal's structure and ground state.", "The gap in r²SCAN is typically 20 to 30% too narrow, by our tests."], "caution": "Some of these results are doubtful; see the notes after them.", "values": {"host_band_gap_eV": 3.39, "stable_charges": [1, 0], "further_charges_may_be_stable": true, "transition_levels": [{"charges": "+1/0", "above_valence_band_eV": null, "below_conduction_band_eV": null}]}, "structure": {"cell": {"a": 6.7, "b": 6.708, "c": 12.692}, "sites": [["Ti", "2a", 0, 0, 0], ["Sn", "2c", 0.5, 0.5, 0], ["Sn", "4i", 0, 0, 0.2474], ["Sn", "4j", 0.5, 0, 0.1236], ["Sn", "4j", 0.5, 0, 0.3757], ["O", "4e", 0.2988, 0, 0], ["O", "4f", 0.1955, 0.5, 0], ["O", "8l", 0, 0.1904, 0.1189], ["O", "8l", 0, 0.1944, 0.374], ["O", "8m", 0.3058, 0, 0.2499]], "relaxed_in": "r²SCAN", "starting_structure": "an ordered model of a disordered alloy, made by putting other elements into a structure from the Materials Project or the Crystallography Open Database and relaxing it with the learned potential PET-OMat"}, "ground_state": {"method": "r²SCAN", "program": "our DFT code", "energy_above_hull_meV_per_atom": 15, "magnetic_order": "none"}, "notes_on_the_results": {"notes": ["VASP then ran HSE06 on two of the defect's structures and on the perfect cell, with the atoms held. Those are the states that were stable in r²SCAN or might become so, and the hybrid hasn't tested any other charge. The valence-band top is the perfect cell's highest level, moved by r²SCAN's step from its k-point to the true top, and the gap of 3.4 eV is HSE06's by our DFT code. These values leave out spin–orbit coupling, which hardly changes the ground state's gap.", "As the Fermi level rises through the gap, the defect's charge goes from +1 to 0. (+1/0) isn't settled: at a charge of 0, the study in r²SCAN, with self-interaction taken out, traps its electron, and the hybrid binds it less than that study does, and by under 0.6 eV if at all, on a structure from that study. It isn't known whether the defect can turn negative.", "Counting from the valence-band top, the study from r²SCAN's energies, in the same gap, has (+1/0) at 2.62 eV. That study's energy at a charge of 0 isn't plain r²SCAN's, whose self-interaction tends to spread a carrier. The trapped electron's energy is taken from its orbital, as calculated in the same structure without that carrier.", "At a charge of +1, it has 6 O at 2.00 to 2.03 Å, where Ti had 6 O at 1.98 to 2.00 Å.", "With self-interaction taken out, the study in r²SCAN traps an electron 0.77 eV from the conduction-band bottom, at a charge of 0. Methods can differ by half an eV or more on such a carrier, even on one structure.", "Where Nb has a partly filled d or f shell, its levels are less sure, since its structures and spins are r²SCAN's, and a hybrid too can misplace such a shell. At a charge of −1 the extra electrons spread widely from each of the search's usual starting structures that settled in PBEsol, whose conduction band lies too low. So four distorted starting structures were relaxed again at a k-point where that band lies 0.15 eV higher. None gave a settled structure with those electrons localised in the gap. A DX centre isn't ruled out.", "These further numbers aren't settled. A state at a charge of 0 isn't counted, since a carrier is bound less than in r²SCAN with its self-interaction taken out. If it is counted, then by HSE06's own states, at +1 and 0, (+1/0) lies 0.40 eV below the conduction-band bottom.", "No starting structure put a second electron into the first one's distortion, so a state with two may lie lower than any here, which would deepen its level or add one."]}, "run_times": {"this_property": ["Our DFT code, r²SCAN single point (24 atoms, 32 k-points): 19 s on 4 vCPUs (Intel Xeon).", "Our DFT code, HSE06 single point (24 atoms, 32 k-points): 62 s on 16 vCPUs (AMD EPYC).", "Our DFT code, r²SCAN single point with band energies (24 atoms, 75 k-points, bands at 4 k-points): 23 s on 4 vCPUs (Intel Xeon).", "Our DFT code, r²SCAN DFPT Γ-point phonons, permittivity and Born charges with their ground state (24 atoms, 72 k-points, further k-points of its own for the field's response): 95 s on 16 vCPUs (AMD EPYC).", "pydefect, finite-size charge corrections, 14 runs: 2 to 3 s each on 4 vCPUs, summing to 32 s.", "Its runs, timed or not, include those on the perfect crystal, and the semilocal search for the defect's structures."]}}